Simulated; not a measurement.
{"formula": "La6RhPd5", "space_group": "Immm", "property": "relaxed structure and formation energy", "method": {"name": "r²SCAN", "program": "dft", "known_error": "On alloys and other crystals with few anions or none in our tests, it missed measured formation enthalpies by 0.05 eV per atom and volumes by 1.5% on average. Its competing phases and elements may have used any of our builds. Put on one zero, their energies agreed within 0.13 meV per atom in nine of ten, but about one magnetic run in fifty ended in another state."}, "notes": ["A learned potential took the relaxation's first steps, and DFT finished it. No distortion of lower symmetry was looked for, except any that an order of spins or orbitals brings, so the crystal may be unstable against one.", "The hull is built from a list of measured and predicted phases of these elements, in the same method. Most of those were relaxed by a learned potential and then loosely by DFT, which in a few left the potential's cell as it was.", "In our tests the cohesive energies of 22 transition metals missed by 0.4 eV per atom on average, and a compound carries its elements' errors in proportion.", "The states at the Fermi level are averaged over about 0.1 eV.", "A label such as La1 counts that element's sites, in the structure's order.", "The formation energy is relative to double hcp La, fcc Rh and fcc Pd (ferromagnetic in r²SCAN, unlike the real metal; the moments lower that metal by about 10 meV per Pd atom).", "Our list of phases has no other structure of this formula, so none was compared."], "structure": {"cell": {"a": 5.152, "b": 7.308, "c": 15.523}, "sites": [["La", "4g", 0, 0.2413, 0], ["La", "8l", 0, 0.2543, 0.3378], ["Rh", "2b", 0, 0.5, 0.5], ["Pd", "2c", 0.5, 0.5, 0], ["Pd", "4i", 0, 0, 0.1774], ["Pd", "4j", 0.5, 0, 0.3317]], "relaxed_in": "r²SCAN", "before_relaxation": {"source": "a calculated one from the Alexandria database", "space_group": "Immm", "cell": {"a": 5.195, "b": 7.249, "c": 15.616}, "sites": [["La", "4g", 0, 0.2426, 0], ["La", "8l", 0, 0.2537, 0.3372], ["Rh", "2b", 0, 0.5, 0.5], ["Pd", "2c", 0.5, 0.5, 0], ["Pd", "4i", 0, 0, 0.174], ["Pd", "4j", 0.5, 0, 0.332]]}}, "values": {"formation_energy_eV_per_atom": -0.763, "energy_above_hull_meV_per_atom": 78, "cohesive_energy_eV_per_atom": 4.89, "band_gap_eV": 0.0, "states_at_fermi_level_per_eV_per_atom": 0.71, "unenhanced_sommerfeld_coefficient_mJ_per_K2_per_mol_of_atoms": 1.67, "density_g_per_cm3": 8.34, "volume_Å3_per_atom": 24.35, "magnetic_order": "none", "dimensions_of_bonding": 3, "is_polar": false, "nearest_neighbours_Å": {"La–Rh": 3.09, "La–Pd": 3.11}, "neighbours": {"La1": "2 Rh at 3.12 Å, 6 Pd (2 at 3.20, 2 at 3.22 and 2 at 3.27 Å) and 6 La (1 at 3.53, 4 at 3.60 and 1 at 3.78 Å)", "La2": "1 Rh at 3.09 Å, 7 Pd at 3.11 to 3.19 Å and 6 La at 3.59 to 3.75 Å", "Rh": "8 La (4 at 3.09 and 4 at 3.12 Å) and 2 Pd at 3.65 Å", "Pd1": "8 La (4 at 3.13 and 4 at 3.20 Å), 2 Rh at 3.65 Å and 4 Pd at 3.67 Å", "Pd2": "8 La (2 at 3.11, 4 at 3.15 and 2 at 3.27 Å) and 4 Pd (2 at 3.52 and 2 at 3.66 Å)", "Pd3": "8 La (4 at 3.18, 2 at 3.19 and 2 at 3.22 Å) and 6 Pd (2 at 3.52, 2 at 3.66 and 2 at 3.67 Å)"}, "lowest_mixture_of_other_formulas": [{"formula": "LaPd", "space_group": "Cmcm", "share_of_atoms": 0.667, "formation_energy_eV_per_atom": -0.844, "structure_is_from": "the Materials Project"}, {"formula": "La2RhPd", "space_group": "C2/m", "share_of_atoms": 0.333, "formation_energy_eV_per_atom": -0.835, "structure_is_by_analogy": true}], "energy_above_that_mixture_meV_per_atom": 78}, "notes_on_the_results": {"notes": ["No lower state came from starting with parallel or opposed spins."]}, "run_times": {"relaxation_and_ground_state": ["The learned potential PET-MAD, first guess at the structure, which DFT may not use (12 atoms): 13 s on 4 vCPUs (AMD EPYC).", "r²SCAN single point, 9 runs (12 atoms): from 16 s (135 k-points, light settings) to 46 s (135 k-points, spin-polarised, light settings) on 4 vCPUs, summing to 4.3 min.", "r²SCAN single point, 3 runs: from 11 s (12 atoms, 320 k-points) to 27 s (24 atoms, 64 k-points, spin-polarised, light settings) on 16 vCPUs, summing to 62 s.", "r²SCAN relaxation (12 atoms, 135 k-points, 6 steps): 10 s on 16 vCPUs (AMD EPYC).", "r²SCAN single point with band energies (12 atoms, 160 k-points, bands at 162 k-points): 26 s on 16 vCPUs (AMD EPYC).", "Together these used 44 vCPU-minutes."]}}